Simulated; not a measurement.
{"formula": "ZrGeO4", "space_group": "I4_1/a", "property": "point defect", "of": {"defect": "Sb on Ge's site"}, "method": {"name": "HSE06 supercell at one k-point, with the atoms held where r²SCAN left them after a search in PBEsol, and corrected for its size", "program": "VASP 6.6.1, with our DFT code for the band gap and the permittivities, and pydefect 0.10.1 for the correction", "known_error": "Twenty donors' levels were 0.13 eV from measured ones on average, but the eight deeper than 0.1 eV were 0.3 off and the worst 1.2."}, "notes": ["Charges from +1 to −1 were calculated, in a supercell of 96 atoms whose images lie 9.7 Å apart. There, at one mean-value k-point, away from Γ, VASP relaxed six defect structures with PBEsol, and then, with r²SCAN, the best at each charge that the defect held. A relaxation stops, often at its first step in the second functional, once it is predicted to gain under 4 meV more in the first or 8 meV in the second, and that gain is counted. One that runs out of steps may have up to 50 meV left. The size correction (after Kumagai and Oba) uses a static permittivity of 14.5 to 18.4 by axis.", "Only the nearest neighbours are listed, so longer bonds may be left out.", "The remaining notes are on the crystal's structure and ground state.", "The gap in r²SCAN is typically 20 to 30% too narrow, by our tests."], "caution": "Some of these results are doubtful; see the notes after them.", "values": {"host_band_gap_eV": 5.78, "stable_charges": [1, -1], "transition_levels": [{"charges": "+1/-1", "above_valence_band_eV": 4.17, "below_conduction_band_eV": 1.6}]}, "structure": {"origin_choice": 2, "cell": {"a": 4.872, "c": 10.595}, "sites": [["Zr", "4a", 0, 0.25, 0.125], ["Ge", "4b", 0, 0.25, 0.625], ["O", "16f", 0.172, 0.0166, 0.2935]], "relaxed_in": "r²SCAN", "starting_structure": "a measured one from the Crystallography Open Database"}, "ground_state": {"method": "r²SCAN", "program": "our DFT code", "energy_above_hull_meV_per_atom": 0, "magnetic_order": "none"}, "notes_on_the_results": {"notes": ["VASP then ran HSE06 on three of the defect's structures and on the perfect cell, with the atoms held. Those are the states that were stable in r²SCAN or might become so, and the hybrid hasn't tested any other charge. The valence-band top is the perfect cell's highest level, moved by r²SCAN's step from its k-point to the true top, and the gap of 5.8 eV is HSE06's by our DFT code.", "As the Fermi level rises through the gap, the defect's charge goes from +1 to −1. (+1/−1) lies 4.17 eV above the valence-band top and 1.60 eV below the conduction-band bottom. It takes more than one electron at once (negative U), and there the charge 0 lies 0.10 eV higher.", "Counting from the valence-band top, the study from r²SCAN's energies, in the same gap, has (+1/−1) at 4.17 eV.", "At a charge of +1, it has 4 O at 1.89 Å, where Ge had 4 O at 1.77 Å. At a charge of −1, it has 4 O at 2.09 Å, where Ge had 4 O at 1.77 Å.", "HSE06 often makes so wide a gap too narrow, by a few tenths of an eV or, in the widest, by over 2 eV, so levels may lie further from one edge or both than is given, and one just inside the true gap may be missed."]}, "run_times": {"this_property": ["Our DFT code, r²SCAN single point (12 atoms, 75 k-points): 4 s on 4 vCPUs (Intel Xeon).", "Our DFT code, HSE06 single point with band energies (12 atoms, 4×4×4 k-mesh, bands at 4 k-points): 38 s on 16 vCPUs (AMD EPYC).", "Our DFT code, r²SCAN single point with band energies (12 atoms, 147 k-points, bands at 4 k-points): 8 s on 4 vCPUs (AMD EPYC).", "Our DFT code, r²SCAN DFPT Γ-point phonons, permittivity and Born charges with their ground state (12 atoms, 75 k-points, further k-points of its own for the field's response): 14 s on 16 vCPUs (AMD EPYC).", "pydefect, finite-size charge corrections, 8 runs: 2 to 3 s each on 4 vCPUs (AMD EPYC), summing to 17 s.", "Its runs, timed or not, include those on the perfect crystal, and the semilocal search for the defect's structures."]}}